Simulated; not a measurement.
{"formula": "Cs2AgVSe4", "space_group": "Fddd", "property": "relaxed structure and formation energy", "method": {"name": "r²SCAN+rVV10", "program": "dft"}, "notes": ["A learned potential took the relaxation's first steps, and DFT finished it. No distortion of lower symmetry was looked for, except any that an order of spins or orbitals brings, so the crystal may be unstable against one.", "The hull is built from a list of measured and predicted phases of these elements, in the same method. Most of those were relaxed by a learned potential and then loosely by DFT, which in a few left the potential's cell as it was.", "In our tests the cohesive energies of 22 transition metals missed by 0.4 eV per atom on average, and a compound carries its elements' errors in proportion.", "The formation energy is relative to bcc Cs, fcc Ag, bcc V and trigonal Se.", "Our list of phases has no other structure of this formula, so none was compared.", "r²SCAN+rVV10 puts Cu's and Ag's filled d levels too high, so such a compound's gap is typically 0.6 to 1.1 eV too narrow, and can close."], "values": {"formation_energy_eV_per_atom": -1.05, "energy_above_hull_meV_per_atom": 0, "cohesive_energy_eV_per_atom": 3.61, "band_gap_eV": 1.33, "gap_is_direct": false, "least_direct_gap_eV": 1.51, "density_g_per_cm3": 4.64, "volume_Å3_per_atom": 33.1, "magnetic_order": "none", "dimensions_of_bonding": 3, "is_polar": false, "nearest_neighbours_Å": {"V–Se": 2.3, "Ag–Se": 2.6, "Cs–Se": 3.55}, "neighbours": {"Cs": "8 Se at 3.55 to 3.94 Å", "Ag": "4 Se at 2.60 Å and 2 V at 3.00 Å [AgSe₄ tetrahedron, angles 96 to 117°]", "V": "4 Se at 2.30 Å and 2 Ag at 3.00 Å [VSe₄ tetrahedron, angles 107 to 114°]", "Se": "1 V at 2.30 Å, 1 Ag at 2.60 Å (V–Se–Ag 75°) and 4 Cs at 3.55 to 3.94 Å"}, "lowest_mixture_of_other_formulas": [{"formula": "Cs3VSe4", "space_group": "Pnma", "share_of_atoms": 0.5, "formation_energy_eV_per_atom": -1.328, "structure_is_from": "Alexandria"}, {"formula": "CsAg2VSe4", "space_group": "Ama2", "share_of_atoms": 0.5, "formation_energy_eV_per_atom": -0.72, "structure_is_by_analogy": true}], "energy_above_that_mixture_meV_per_atom": -25}, "structure": {"origin_choice": 2, "cell": {"a": 5.996, "b": 14.317, "c": 24.675}, "sites": [["Cs", "16g", 0.125, 0.125, 0.4434], ["Ag", "8a", 0.125, 0.125, 0.125], ["V", "8b", 0.125, 0.125, 0.625], ["Se", "32h", 0.0846, 0.2798, 0.9304]], "relaxed_in": "r²SCAN+rVV10", "before_relaxation": {"source": "a calculated one, made by putting other elements into a structure from the Materials Project or the Crystallography Open Database and relaxing it with the learned potential PET-OMat", "space_group": "Fddd", "origin_choice": 2, "cell": {"a": 6.054, "b": 14.834, "c": 25.601}, "sites": [["Cs", "16g", 0.125, 0.125, 0.4455], ["Ag", "8a", 0.125, 0.125, 0.125], ["V", "8b", 0.125, 0.125, 0.625], ["Se", "32h", 0.0834, 0.2816, 0.9286]]}}, "notes_on_the_results": {"notes": ["Through its 4 Se, Ag shares edges with 2 V. Through its 4 Se, V shares edges with 2 Ag. That count leaves out Cs.", "No moments survive from a start with parallel spins.", "The band gap is indirect, from a point near k = (0.51, 0, 0.05) to Γ. The least direct gap lies at a point near k = (0.49, 0, 0). Here k is in the reciprocal axes of the conventional cell."], "on_the_method": {"known_error": "On compounds with a large volume per atom in our tests, it missed measured formation enthalpies by 0.06 eV per atom and volumes by 1.7% on average. Its competing phases and elements may have used any of our builds. Put on one zero, their energies agreed within 0.13 meV per atom in nine of ten, but about one magnetic run in fifty ended in another state."}}, "run_times": {"relaxation_and_ground_state": ["The learned potential PET-OMat, first guess at the structure, which DFT may not use (16 atoms): 7 s on 4 vCPUs (AMD EPYC).", "r²SCAN+rVV10 single point (16 atoms, 20 k-points, spin-polarised): 32 s on 4 vCPUs (Intel Xeon).", "r²SCAN+rVV10 single point (16 atoms, 80 k-points): 10 s on 16 vCPUs (Intel Xeon).", "r²SCAN+rVV10 relaxation (16 atoms, 20 k-points, 7 steps): 11 s on 16 vCPUs (Intel Xeon).", "r²SCAN+rVV10 single point with band energies, 3 runs (16 atoms, 20 k-points): from 15 s (bands at 46 k-points) to 41 s (bands at 60 k-points) on 16 vCPUs, summing to 71 s.", "Together these used 27 vCPU-minutes."]}}